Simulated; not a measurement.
{"property": "adsorption energy", "adsorbate": "SiMe3(OH)", "adsorbate_name": "hydroxytrimethylsilane", "adsorbate_formula": "C3H10OSi", "surface": "bare NiSi(010), in the setting Pnma, whose b is the shortest axis", "series": ["Adsorption of trimethylsilyl compounds, Me3SiX, on bare NiSi(010), in the setting Pnma, whose b is the shortest axis, changing the group X", "Adsorption of SiMe3(OH) on bare silicides and aluminides, changing the compound"], "definition": "The energy of the slab with one adsorbate, less those of the relaxed clean slab and the free adsorbate, so that a negative one means binding. It has no zero-point, thermal or spin–orbit term.", "method": "Plane-wave PAW DFT, with a dipole correction and Gaussian smearing of 0.2 eV, extrapolated to none. r²SCAN+rVV10 relaxed the slabs at a cutoff of 570 eV with a shifted 2×2 mesh, and their energies are single points with a shifted 3×3 mesh. rev-vdW-DF2 and vdW-DF2 each relaxed the lowest structure and its references again, with no search of its own (so a looser form may be lower in it) and with the slab scaled to its own lattice, at 510 eV (570 for vdW-DF2). The free adsorbate is in a box, at Γ with 0.01 eV of smearing, relaxed from a conformer that the learned potential OrbMol chose. The DFT code's cutoffs are the middle of a smooth edge, and its single points have its search for lower electronic states. The slab's runs have no spin.", "slab": "The slab was cut from the bulk crystal, with 5 atomic layers. The lowest 2 are held at the bulk's places. Its cell has 40 Ni and 40 Si, and one adsorbate on one side, which is 0.89 per nm².", "search": "The learned potential PET-MAD with D3 and another learned potential proposed poses from 240 starts and 48 further moves. DFT took a few steps in 10 trials, and went on to relax 5. The search was for the whole molecule, and didn't look for its reactions, whose products may lie much lower. Starts were put in contact, so a barrier may lie between the gas and a structure here.", "known_errors": "This sort of face wasn't checked against measurements. On others r²SCAN+rVV10 mostly bound small adsorbates too strongly, with mean errors of 23% for atoms, radicals and CO on bare metals, 31% for other molecules there and 41% on bare conducting compounds. Against the RPA on its own structures, on Cu, Ru, Mo and TiN, r²SCAN+rVV10 bound molecules more strongly by 0.42 eV on average (44%, in 38 cases), and atoms and radicals by 0.45 eV (12%, in 17). rev-vdW-DF2 did so by 21% and 13%. In 70 random cases, two searches that were at least as thorough as this one differed by over 0.05 eV in five (by up to 1.2 eV, or about 50%), and in a sixth only one of them found a minimum with the molecule whole. So a lower structure is missed in a few per cent or more. In 25 cases, 1.3 to 2 times the area moved the energy by 0.02 eV on average (1%), and 0.19 at most. On ten metallic faces two more held layers moved CO's and O's energies by 0.06 eV on average (2%), and by 0.13 at most.", "notes": ["This five-layer slab takes a (1×2) distortion of up to 0.5 Å, which is calculated and not a measured one, and an adsorbate can change it.", "The energies here count from a higher, metastable form."], "adsorption_energy_eV": {"r²SCAN+rVV10": -1.35, "rev-vdW-DF2": -1.14, "vdW-DF2": -0.75}, "agreement": "The 3 functionals agree on the sign. They span 0.60 eV, or 44% of r²SCAN+rVV10's value.", "log10_of_the_desorption_rate_per_s": {"about": "Only an estimate, which takes the binding energy for the barrier. Its prefactor of 1e16 per second is assumed, and could be off by two or three powers of ten. Each 0.1 eV of error in the energy is about another, and r²SCAN+rVV10 mostly binds too strongly, so the true rate is probably higher, and may lie outside the range. A reaction may come first.", "150 °C": {"r²SCAN+rVV10": 0, "range_over_the_functionals": [0, 7]}, "300 °C": {"r²SCAN+rVV10": 4, "range_over_the_functionals": [4, 9]}}, "in_r²SCAN+rVV10": {"geometry": {"about": "A bond here is a distance within 0.4 Å of the sum of two covalent radii, or 0.3 Å with H.", "binding": "Its O is bonded to 1 Si of the surface.", "bonds_to_the_surface": {"adsorbate O (which had bonds to 1 H and 1 Si) to surface Si": {"ang": [1.81], "bond_index_ICOBI": [0.49]}}, "height_of_its_lowest_O_over_the_outermost_Ni_and_Si_ang": 1.59, "its_most_changed_bonds_free_and_adsorbed_ang": {"Si–O": [[1.657, 1.743]], "O–H": [[0.958, 1.004]], "Si–C": [[1.867, 1.848], [1.867, 1.85], [1.858, 1.851]]}, "angles_free_and_adsorbed_deg": {"at its bonded O": [[117.7], [119.1]]}, "largest_move_in_the_slab_but_for_H_ang": {"Ni": 0.09}, "shortest_distance_to_its_periodic_images_ang": 5.67}, "parts_of_the_energy_eV": {"straining_the_slab": 0.06, "straining_the_adsorbate": 0.23, "between_its_periodic_images_without_the_slab": 0.0, "joining_the_two_in_those_shapes": -1.64}, "rVV10's_term_within_the_whole_eV": -0.41, "bader_charges_e": {"net_on_the_adsorbate's_atoms": -0.14, "at_its_closest_bonds_before_and_after": {"adsorbate O (which had bonds to 1 H and 1 Si)": [-1.43, -1.57], "surface Si": [0.27, 0.78]}}, "dipole_of_the_free_adsorbate_debye": 1.27, "work_function_clean_and_covered_eV": [4.81, 3.68], "other_relaxed_structures": [{"binding": "Its O is bonded to 1 Ni of the surface.", "closest_bonds": ["adsorbate O (which had bonds to 1 H and 1 Si) to surface Ni, 2.07 Å"], "energy_from_the_same_zero_eV": -0.93}], "structure": {"about": "In Å, from the slab's nearest atom, with z along the outward normal.", "cell_ang": [[10.179, 0.0, 0.0], [0.0, 11.095, 0.0], [0.0, 0.0, 28.0]], "adsorbate": ["Si 0.13 -0.25 3.22", "C 0.43 -1.79 4.19", "H 0.28 -1.61 5.26", "H 1.45 -2.16 4.06", "H -0.26 -2.59 3.89", "C -1.63 0.32 3.22", "H -1.77 1.20 2.58", "H -1.94 0.59 4.23", "H -2.30 -0.47 2.86", "C 1.34 1.10 3.56", "H 1.25 1.46 4.59", "H 2.37 0.76 3.42", "H 1.18 1.95 2.89", "O 0.43 -0.78 1.58", "H 1.01 -1.58 1.43"], "nearest_atoms_of_the_slab": ["Si 0.00 0.00 0.00", "Si 2.57 -2.69 0.11", "Ni -1.70 1.46 -0.02", "Ni 0.97 -1.64 -1.46", "Ni 0.86 -4.10 0.01", "Ni 0.87 2.20 -0.12", "Ni -1.58 -1.04 -1.36", "Si -2.54 -2.67 0.04", "Si 1.91 0.57 -1.42", "Ni 3.40 1.46 0.01", "Si -2.40 3.69 0.00", "Si 2.67 3.68 -0.01", "Si -0.64 -3.26 -1.44", "Ni -4.19 2.20 -0.08", "Ni 3.51 -1.05 -1.37"]}}, "as_the_other_functionals_relaxed_it": {"rev-vdW-DF2": {"lattice_longer_by_percent": 0.9, "bond_from_its_O_to_Si_ang": 1.84, "clean_slab's_largest_move_from_r²SCAN+rVV10's_scaled_one_ang": 0.5}, "vdW-DF2": {"lattice_longer_by_percent": 4.0, "bond_from_its_O_to_Si_ang": 1.92, "clean_slab's_largest_move_from_r²SCAN+rVV10's_scaled_one_ang": 0.5}}, "orbital_levels_from_the_vacuum_eV": {"about": "An empty level within 1.2 eV of the vacuum is left out.", "r²SCAN+rVV10": {"free_adsorbate": {"highest_filled": -6.87}}}, "runs_below": "They are those on the slab with its adsorbate, and any that ran out of memory. The references' had like inputs, and are left out with their warnings. The first steps were stopped after six on purpose, which the DFT code can call a failure.", "run_times": ["relaxations with a learned potential, and not DFT (95 atoms): 30 s on one shared H100.", "search for poses with the learned potential PET-MAD-S 1.6.0 and D3 (95 atoms): 781 s on 16 vCPUs (Intel Xeon).", "r²SCAN+rVV10 first steps from several poses in the DFT code, 3 runs (95 atoms): 350 to 1,593 s each on 8 vCPUs (AMD EPYC, Intel Xeon).", "r²SCAN+rVV10 relaxation, 5 runs (95 atoms): 563 to 1,146 s each on 8 vCPUs (AMD EPYC, Intel Xeon).", "run in the DFT code that needed more memory: 414 s on 8 vCPUs (AMD EPYC).", "r²SCAN+rVV10 single point (95 atoms): 454 s on 16 vCPUs (Intel Xeon).", "r²SCAN+rVV10 single point (95 atoms): 530 s on 8 vCPUs (Intel Xeon).", "rev-vdW-DF2 relaxation (95 atoms): 1,903 s on 8 vCPUs (Intel Xeon).", "rev-vdW-DF2 single point (95 atoms): 342 s on 8 vCPUs (Intel Xeon).", "vdW-DF2 relaxation (95 atoms): 2,360 s on 8 vCPUs (Intel Xeon).", "vdW-DF2 single point (95 atoms): 101 s on 8 vCPUs (AMD EPYC)."]}